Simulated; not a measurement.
{"formula": "Ba4AgAu3", "space_group": "Pmm2", "property": "Mössbauer parameters", "of": {"nucleus": "197Au"}, "method": {"name": "r²SCAN", "program": "dft", "known_error": "Those of linear gold(I) were 11 to 38% too small, and those of square-planar gold(III) up to 1.9 mm/s off, most of all where the measured one is near zero."}, "notes": ["Spin–orbit coupling is left out, which can move the gradients at and beside Au. In our tests it moved some heavy elements' by next to nothing, and Bi's in Bi₂Se₃ by over half.", "The line was fitted to shifts from −1.47 to +2.45 mm/s, so one outside that range may be further off."], "values": {"sites": {"Au1": {"isomer_shift_mm_per_s": null, "quadrupole_splitting_mm_per_s": 1.37, "Vzz_1e21_V_per_m2": 12.4, "asymmetry": 0.5, "Vzz_axis": "along a"}, "Au2": {"isomer_shift_mm_per_s": null, "quadrupole_splitting_mm_per_s": 0.96, "Vzz_1e21_V_per_m2": 8.4, "asymmetry": 0.71, "Vzz_axis": "along a"}, "Au3": {"isomer_shift_mm_per_s": null, "quadrupole_splitting_mm_per_s": 0.98, "Vzz_1e21_V_per_m2": 9.17, "asymmetry": 0.18, "Vzz_axis": "along a"}}}, "structure": {"cell": {"a": 4.525, "b": 4.935, "c": 12.284}, "sites": [["Ba", "1a", 0, 0, 0], ["Ba", "1b", 0, 0.5, 0.2649], ["Ba", "1c", 0.5, 0, 0.4893], ["Ba", "1d", 0.5, 0.5, 0.7681], ["Ag", "1a", 0, 0, 0.6994], ["Au", "1b", 0, 0.5, 0.5565], ["Au", "1c", 0.5, 0, 0.2101], ["Au", "1d", 0.5, 0.5, 0.0514]], "relaxed_in": "r²SCAN", "starting_structure": "a calculated one from the Alexandria database"}, "ground_state": {"method": "r²SCAN", "program": "dft", "energy_above_hull_meV_per_atom": 3, "magnetic_order": "none"}, "notes_on_the_results": {"notes": ["The parameters are for atoms at rest. Velocities are for the γ ray of 77.3 keV. The splitting has the sign of eQVzz, for the ground level's tabulated quadrupole moment Q of +547 mb (Stone, IAEA, INDC(NDS)-0833, 2021). A site's number counts its element's sites in the structure's order.", "At Au1 the isomer shift comes out as +6.75 mm/s.", "At Au2 the isomer shift comes out as +7.06 mm/s.", "At Au3 the isomer shift comes out as +6.99 mm/s.", "By Löwdin's projections in the DFT code, Au1's d orbitals hold 9.73 electrons, and dxy + dx²−y² − (dxz + dyz)/2 − dz² is 0.00, with z along the axis of Vzz; Au2's d orbitals hold 9.72 electrons, and dxy + dx²−y² − (dxz + dyz)/2 − dz² is 0.00, with z along the axis of Vzz; Au3's d orbitals hold 9.72 electrons, and dxy + dx²−y² − (dxz + dyz)/2 − dz² is 0.00, with z along the axis of Vzz. These counts move charge from anions to cations, so they compare only between sites with like neighbours, and to about 0.03 electron. A positive imbalance makes Vzz more positive, but uneven p orbitals, which aren't counted, often outweigh it.", "The isomer shift is against a source in Pt, from the density at the nucleus by a straight line that is fitted to the measured shifts of 12 sites. It misses those by nearly a fifth of their range, so the shift isn't given as a value."]}, "run_times": {"this_property": ["r²SCAN single point with electric field gradients (8 atoms, 1,430 k-points): 6.4 min on 4 vCPUs (Intel Xeon).", "r²SCAN single point with electric field gradients on a coarser k-mesh as a check (8 atoms, 704 k-points): 60 s on 4 vCPUs (AMD EPYC).", "r²SCAN single point (8 atoms, 336 k-points): 46 s on 4 vCPUs (AMD EPYC).", "Together these used 33 vCPU-minutes."]}}